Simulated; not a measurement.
{"formula": "Y4Se7", "space_group": "P-42m", "property": "electric field gradients and quadrupole couplings", "method": {"name": "r²SCAN", "program": "dft", "known_error": "In our tests on 74 crystals, 83 quadrupole couplings of various elements lay typically 10% from the measured ones, and within 25% four times in five, though small ones can be far off."}, "notes": ["The gradients are for atoms at rest. Vzz is the tensor's principal value of largest size. A site's number counts its element's sites in the structure's order."], "caution": "Some of these results are doubtful; see the notes after them.", "structure": {"cell": {"a": 5.672, "c": 8.248}, "sites": [["Y", "4n", 0.245, 0.245, 0.2711], ["Se", "1a", 0, 0, 0], ["Se", "2e", 0.5, 0, 0], ["Se", "4n", 0.2536, 0.2536, 0.6333]], "relaxed_in": "r²SCAN", "starting_structure": "a calculated one, made by putting other elements into a structure from the Materials Project or the Crystallography Open Database and relaxing it with the learned potential PET-OMat"}, "values": {"sites": {"Y": {"Vzz_1e21_V_per_m2": 3.56, "asymmetry": 0.2}, "Se1": {"Vzz_1e21_V_per_m2": -23.0, "asymmetry": 0.0, "Vzz_axis": "along c"}, "Se2": {"Vzz_1e21_V_per_m2": 28.6, "asymmetry": 0.21, "Vzz_axis": "at right angles to c (towards a neighbouring Se)"}, "Se3": {"Vzz_1e21_V_per_m2": -6.37, "asymmetry": 0.48, "Vzz_axis": "at 66° to its shortest bond (to Y)"}}}, "ground_state": {"method": "r²SCAN", "program": "dft", "energy_above_hull_meV_per_atom": 42, "magnetic_order": "none"}, "notes_on_the_results": {"notes": ["By Löwdin's projections, Se1's p orbital along the axis of Vzz holds 1.60 electrons, and the two across it 1.34 each on average; Se2's p orbital along the axis of Vzz holds 1.28 electrons, and the two across it 1.63 each on average; Se3's p orbital along the axis of Vzz holds 1.63 electrons, and the two across it 1.56 each on average. These counts move charge from anions to cations, so they compare only between sites with like neighbours, and to about 0.03 electron. In our tests such counts followed large changes of a gradient, but not always those of about 10%.", "At Y, a coarser mesh of k-points may change the gradient by up to a quarter, or by 0.04 × 10²¹ V/m² where it is small."]}, "run_times": {"this_property": ["r²SCAN single point with electric field gradients (11 atoms, 720 k-points): 20 s on 16 vCPUs (AMD EPYC).", "r²SCAN single point with electric field gradients (11 atoms, 360 k-points): 32 s on 4 vCPUs (AMD EPYC).", "r²SCAN single point (11 atoms, 360 k-points): 46 s on 4 vCPUs (AMD EPYC).", "Together these used 11 vCPU-minutes."]}}